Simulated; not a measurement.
{"formula": "MgPt2Zn", "space_group": "P4/mmm", "property": "electric field gradients and quadrupole couplings", "method": {"name": "r²SCAN", "program": "dft", "known_error": "These runs use's own PAW data, which differ from the ground state's."}, "notes": ["The gradients are for atoms at rest. Vzz is the tensor's principal value of largest size. A coupling is the size of eQVzz/h, for the isotope's tabulated quadrupole moment Q (Stone, IAEA, INDC(NDS)-0833, 2021).", "Spin–orbit coupling is left out, which can move the gradients at and beside Pt. In our tests it moved some heavy elements' by next to nothing, and Bi's in Bi₂Se₃ by over half.", "We haven't compared a gradient at Pt with measurement, so the known error doesn't cover it."], "caution": "Some of these results are doubtful; see the notes after them.", "structure": {"cell": {"a": 2.912, "c": 6.984}, "sites": [["Mg", "1a", 0, 0, 0], ["Pt", "2h", 0.5, 0.5, 0.2619], ["Zn", "1b", 0, 0, 0.5]], "relaxed_in": "r²SCAN", "starting_structure": "a calculated one from the Alexandria database"}, "values": {"sites": {"Mg": {"Vzz_1e21_V_per_m2": -0.69, "asymmetry": 0.0, "isotope": "25Mg", "quadrupole_coupling_size_MHz": 3.32, "highest_NQR_line_MHz": 0.997}, "Pt": {"Vzz_1e21_V_per_m2": 19.3, "asymmetry": 0.0, "Vzz_axis": "along c"}, "Zn": {"Vzz_1e21_V_per_m2": -2.29, "asymmetry": 0.0, "isotope": "67Zn", "quadrupole_coupling_size_MHz": 6.75, "highest_NQR_line_MHz": 2.02}}}, "ground_state": {"method": "r²SCAN", "program": "dft", "energy_above_hull_meV_per_atom": 5, "magnetic_order": "none"}, "notes_on_the_results": {"notes": ["By Löwdin's projections in the DFT code, Pt's d orbitals hold 9.36 electrons, and dxy + dx²−y² − (dxz + dyz)/2 − dz² is −0.07, with z along the axis of Vzz. These counts move charge from anions to cations, so they compare only between sites with like neighbours, and to about 0.03 electron. A positive imbalance makes Vzz more positive, but uneven p orbitals, which aren't counted, often outweigh it.", "The gradient at Pt is what is left of large parts that cancel.", "At Mg and Zn, a coarser mesh of k-points may change the gradient by up to a quarter, or by 0.04 × 10²¹ V/m² where it is small.", "The remaining notes are on the crystal's structure and ground state.", "The crystal lies 5 meV per atom above another structure of this formula, one from OQMD in space group I4/mmm."]}, "run_times": {"this_property": ["r²SCAN single point with electric field gradients (4 atoms, 17,248 k-points): 65 s on 4 vCPUs (Intel Xeon).", "r²SCAN single point with electric field gradients on a coarser k-mesh as a check (4 atoms, 6,272 k-points): 53 s on 4 vCPUs (Intel Xeon).", "r²SCAN single point (4 atoms, 3,468 k-points): 26 s on 4 vCPUs (Intel Xeon).", "Together these used 9.6 vCPU-minutes."]}}